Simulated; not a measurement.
{"formula": "CsTlCo2Cl8", "space_group": "P-1", "property": "relaxed structure and formation energy", "method": {"name": "r²SCAN+U+rVV10 (U = 2.3 eV on Co)", "program": "our DFT code", "known_error": "On oxides and halides with a U in our tests, it missed measured formation enthalpies by 0.03 eV per atom and volumes by 2% on average. Its competing phases and elements may have used any of our builds. Put on one zero, their energies agreed within 0.13 meV per atom in nine of ten, but about one magnetic run in fifty ended in another state."}, "notes": ["A learned potential took the relaxation's first steps, and DFT finished it. No distortion of lower symmetry was looked for, except any that an order of spins or orbitals brings, so the crystal may be unstable against one.", "The values with spin–orbit coupling rest on a further run, with no atom moved and the spins started along c. All the others leave it out. In our tests on six compounds, our DFT code and VASP differed by 0.01 eV per atom on average in the coupling's effect on the formation energy.", "The hull is built from a list of measured and predicted phases of these elements, in the same method. Most of those were relaxed by a learned potential and then loosely by DFT, which in a few left the potential's cell as it was.", "The energies of the metals with a U, and of O₂, F₂ and Cl₂, each have a shift that is fitted to measured formation enthalpies.", "A label such as Cl1 counts that element's sites, in the structure's order.", "The formation energy is relative to bcc Cs, hcp Tl, Co's fitted energy and Cl₂'s fitted energy.", "Our list of phases has no other structure of this formula, so none was compared.", "Its gap is called direct or indirect in the zone of the magnetic cell, which is twice as large as the crystal's primitive cell and folds its bands.", "In our tests on five chlorides and bromides, the gap in r²SCAN with a U was up to 1.5 eV too narrow.", "r²SCAN+U+rVV10 can choose the wrong magnetic order, or give one to a crystal that really has none.", "With a U, an order of the d orbitals can distort a crystal far more than it really does."], "caution": "Some of these results are doubtful; see the notes after them.", "structure": {"cell": {"a": 6.585, "b": 6.661, "c": 9.973, "alpha": 71.43, "beta": 70.85, "gamma": 61.02}, "sites": [["Cs", "1a", 0, 0, 0], ["Tl", "1h", 0.5, 0.5, 0.5], ["Co", "2i", 0.2623, 0.2521, 0.2313], ["Cl", "2i", 0.0365, 0.44, 0.6925], ["Cl", "2i", 0.1779, 0.9508, 0.3129], ["Cl", "2i", 0.3307, 0.3376, 0.9961], ["Cl", "2i", 0.4298, 0.8428, 0.685]], "relaxed_in": "r²SCAN+U+rVV10 (U = 2.3 eV on Co)", "before_relaxation": {"source": "a calculated one from the Alexandria database", "space_group": "R-3", "cell": {"a": 6.842, "c": 29.748}, "sites": [["Cs", "3a", 0, 0, 0], ["Tl", "3b", 0, 0, 0.5], ["Co", "6c", 0, 0, 0.2546], ["Cl", "6c", 0, 0, 0.3277], ["Cl", "18f", 0.012, 0.3895, 0.4361]]}}, "values": {"formation_energy_eV_per_atom": -1.069, "energy_above_hull_meV_per_atom": 169, "band_gap_eV": 1.17, "gap_is_direct": false, "least_direct_gap_eV": 1.2, "density_g_per_cm3": 3.46, "volume_Å3_per_atom": 29.55, "magnetic_order": "antiferromagnetic", "kind_of_order_is_decided_in_this_method": true, "net_moment_μB_per_formula_unit": 0.0, "formation_energy_with_spin_orbit_eV_per_atom": -1.053, "band_gap_with_spin_orbit_eV": 1.15, "dimensions_of_bonding": 3, "is_polar": false, "nearest_neighbours_Å": {"Co–Cl": 2.18, "Tl–Cl": 3.14, "Cs–Cl": 3.52}, "neighbours": {"Cs": "12 Cl at 3.52 to 3.87 Å [CsCl₁₂ cuboctahedron]", "Tl": "6 Cl (2 at 3.14, 2 at 3.15 and 2 at 3.16 Å) [TlCl₆ octahedron, angles 85 to 95°]", "Co": "4 Cl at 2.18 Å [CoCl₄ tetrahedron, angles 106 to 112°]", "Cl1, Cl2 and Cl4": "1 Co at 2.18 Å, 1 Tl at 3.14 to 3.16 Å and 1 Cs at 3.52 to 3.55 Å", "Cl3": "1 Co at 2.18 Å and 3 Cs (1 at 3.80, 1 at 3.86 and 1 at 3.87 Å)"}, "lowest_mixture_of_other_formulas": [{"formula": "CoCl2", "space_group": "R-3m", "share_of_atoms": 0.5, "formation_energy_eV_per_atom": -1.06, "structure_is_from": "the Materials Project"}, {"formula": "Cs3Tl2Cl9", "space_group": "R-3c", "share_of_atoms": 0.389, "formation_energy_eV_per_atom": -1.575, "structure_is_from": "the Materials Project"}, {"formula": "TlCl3", "space_group": "C2/m", "share_of_atoms": 0.111, "formation_energy_eV_per_atom": -0.855, "structure_is_from": "the Materials Project"}], "energy_above_that_mixture_meV_per_atom": 169}, "notes_on_the_results": {"notes": ["The crystal's relaxation began in space group R-3 with 12 atoms in the primitive cell, and didn't keep that symmetry.", "Through its 6 Cl, Tl shares corners with 6 Co. Through its 4 Cl, Co shares corners with 3 Tl. That count leaves out Cs.", "Occupations of the d shells' natural orbitals, out of 1 for each spin, with U = 2.3 eV on Co: Co, majority 1.00 × 5 and minority 0.99, 0.36, 0.35, 0.22, 0.19.", "The electrons with a U may settle in several states, and this is the lowest that a search found in this cell. The orbitals with a U have less symmetry than the starting structure, and the atoms were free to follow."]}, "run_times": {"relaxation_and_ground_state": ["The learned potential PET-OMat, first guess at the structure, which DFT may not use (12 atoms): 11 s on 4 vCPUs (AMD EPYC).", "Our DFT code, r²SCAN+U+rVV10 single point (12 atoms, 25 k-points, spin-polarised): 2.6 min on 4 vCPUs (Intel Xeon).", "Our DFT code, r²SCAN+U+rVV10 search for the lowest filling of the orbitals, 2 runs (12 atoms, spin-polarised, light settings): 9.6 min (16 k-points) and 11 min (12 k-points) on 4 vCPUs (Intel Xeon).", "Our DFT code, r²SCAN+U+rVV10 search for the lowest filling of the orbitals (24 atoms, 8 k-points, spin-polarised, light settings): 31 s on 16 vCPUs (Intel Xeon).", "Our DFT code, r²SCAN+U+rVV10 single point, 12 runs (12 atoms): from 11 s (18 k-points, light settings) to 63 s (25 k-points, spin-polarised) on 4 vCPUs (Intel Xeon), summing to 4.6 min.", "Our DFT code, r²SCAN+U+rVV10 single point, 26 runs (spin-polarised): from 7 s (24 atoms, 9 k-points, light settings) to 43 s (24 atoms, 49 k-points, light settings) on 16 vCPUs, summing to 5.7 min.", "Our DFT code, r²SCAN+U+rVV10 relaxation, 7 runs (spin-polarised): from 22 s (12 atoms, 32 k-points, 2 steps) to 78 s (12 atoms, 140 k-points, 2 steps) on 16 vCPUs, summing to 5.7 min.", "Our DFT code, r²SCAN+U+rVV10 single point with band energies, 4 runs (24 atoms, spin-polarised): from 22 s (12 k-points, bands at 14 k-points) to 76 s (60 k-points, bands at 66 k-points) on 16 vCPUs (Intel Xeon), summing to 2.8 min.", "Our DFT code, r²SCAN+U+rVV10+SOC single point with band energies (24 atoms, 12 k-points, bands at 14 k-points): 73 s on 16 vCPUs (Intel Xeon).", "Together these used 6.1 vCPU-hours."]}}